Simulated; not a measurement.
{"formula": "Y4Ni3Sn", "space_group": "Pmm2", "property": "electric field gradients and quadrupole couplings", "method": {"name": "r²SCAN", "program": "our DFT code", "known_error": "In our tests on 74 crystals, 83 quadrupole couplings of various elements lay typically 10% from the measured ones, and within 25% four times in five, though small ones can be far off."}, "notes": ["The gradients are for atoms at rest. Vzz is the tensor's principal value of largest size. A coupling is the size of eQVzz/h, for the isotope's tabulated quadrupole moment Q (Stone, IAEA, INDC(NDS)-0833, 2021). A site's number counts its element's sites in the structure's order.", "Spin–orbit coupling is left out, which can move the gradients at and beside Sn. In our tests it moved some heavy elements' by next to nothing, and Bi's in Bi₂Se₃ by over half."], "caution": "Some of these results are doubtful; see the notes after them.", "values": {"sites": {"Y1": {"Vzz_1e21_V_per_m2": 2.64, "asymmetry": 0.23}, "Y2": {"Vzz_1e21_V_per_m2": 1.29, "asymmetry": 0.94}, "Y3": {"Vzz_1e21_V_per_m2": 2.94, "asymmetry": 0.82}, "Y4": {"Vzz_1e21_V_per_m2": -1.62, "asymmetry": 0.4}, "Ni1": {"Vzz_1e21_V_per_m2": -2.12, "asymmetry": 0.76, "Vzz_axis": "along b", "isotope": "61Ni", "quadrupole_coupling_size_MHz": 8.29, "highest_NQR_line_MHz": 4.53}, "Ni2": {"Vzz_1e21_V_per_m2": -3.56, "asymmetry": 0.17, "Vzz_axis": "along b", "isotope": "61Ni", "quadrupole_coupling_size_MHz": 13.9, "highest_NQR_line_MHz": 7.0}, "Ni3": {"Vzz_1e21_V_per_m2": -2.35, "asymmetry": 0.62, "Vzz_axis": "along b", "isotope": "61Ni", "quadrupole_coupling_size_MHz": 9.2, "highest_NQR_line_MHz": 4.89}, "Sn": {"Vzz_1e21_V_per_m2": 1.82, "asymmetry": 0.44}}}, "structure": {"cell": {"a": 4.014, "b": 4.243, "c": 10.372}, "sites": [["Y", "1a", 0, 0, 0], ["Y", "1b", 0, 0.5, 0.311], ["Y", "1c", 0.5, 0, 0.5136], ["Y", "1d", 0.5, 0.5, 0.7766], ["Ni", "1a", 0, 0, 0.711], ["Ni", "1b", 0, 0.5, 0.5891], ["Ni", "1c", 0.5, 0, 0.2392], ["Sn", "1d", 0.5, 0.5, 0.0826]], "relaxed_in": "r²SCAN", "starting_structure": "a guess, made by putting other elements into a known structure and scaling its cell"}, "ground_state": {"method": "r²SCAN", "program": "our DFT code", "energy_above_hull_meV_per_atom": 96, "magnetic_order": "none"}, "notes_on_the_results": {"notes": ["By Löwdin's projections, Ni1's d orbitals hold 8.90 electrons, and dxy + dx²−y² − (dxz + dyz)/2 − dz² is +0.05, with z along the axis of Vzz; Ni2's d orbitals hold 8.92 electrons, and dxy + dx²−y² − (dxz + dyz)/2 − dz² is +0.05, with z along the axis of Vzz; Ni3's d orbitals hold 8.89 electrons, and dxy + dx²−y² − (dxz + dyz)/2 − dz² is +0.02, with z along the axis of Vzz. These counts move charge from anions to cations, so they compare only between sites with like neighbours, and to about 0.03 electron. A positive imbalance makes Vzz more positive, but uneven p orbitals, which aren't counted, often outweigh it.", "The gradient at Ni1, Ni2 and Ni3 is less sure than the known error says. In our repeats of gradients over 0.3 × 10²¹ V/m² that passed our other checks, our DFT code's and VASP's sizes differed by over a quarter at 17 of 48 sites of Ni and 12 of 44 of Ir, against 4% of all others.", "At Y1, Y2, Y3, Y4 and Sn, a coarser mesh of k-points may change the gradient by up to a quarter, or by 0.04 × 10²¹ V/m² where it is small.", "Where the asymmetry is near 1, Vzz's sign and axis say little."]}, "run_times": {"this_property": ["Our DFT code, r²SCAN single point with electric field gradients, 2 runs (8 atoms): 29 s (1,080 k-points) and 45 s (2,340 k-points) on 16 vCPUs (AMD EPYC).", "Our DFT code, r²SCAN single point (8 atoms, 480 k-points): 65 s on 4 vCPUs (AMD EPYC).", "Together these used 24 vCPU-minutes."]}}